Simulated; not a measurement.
{"formula": "Rb2KCrF6", "space_group": "I4/m", "property": "lattice thermal conductivity", "of": {"temperature_K": 600}, "method": {"name": "the phonons' Boltzmann equation with three-phonon, four-phonon and isotope scattering but none by spins, and wave-like tunnelling between branches, on forces from r²SCAN+U", "program": "The DFT code, phono3py 4.13 and FourPhonon 1.3, with our own scripts for the force constants", "known_error": "In our tests near 300 K, some in PBEsol, crystals that were too anharmonic for this method or had imaginary modes came out at 0.3 to 4 times the measured value."}, "notes": ["The crystal is taken as perfectly ordered, and any mixing of its elements on one kind of site, as in a solid solution, would usually lower the conductivity, and greatly if their masses differ widely.", "The forces are those of the ferromagnetic state that was calculated, at 0 K. Heat that the spins carry is left out, and so is their scattering of phonons. That scattering would lower the lattice's part, above all where the spins are disordered. In our test at 300 K, MnF₂, MnO and MnTe, and NiO and Fe₂O₃ with a U, came out at 0.7 to 1.4 times their measured conductivities, but Cr₂O₃ at 3.4 times.", "An element's sites are numbered in the order in which the structure lists them.", "Wavevectors q are in the reciprocal axes of the conventional cell.", "The remaining notes are on the crystal's structure and ground state.", "In our tests on five chlorides and bromides, the gap in r²SCAN with a U was up to 1.5 eV too narrow. We have tested no fluoride, whose gap may be several eV too narrow.", "r²SCAN+U can choose the wrong magnetic order, or give one to a crystal that really has none."], "caution": "Some of these results are doubtful; see the notes after them.", "structure": {"cell": {"a": 13.723, "c": 8.883}, "sites": [["Rb", "4d", 0, 0.5, 0.25], ["Rb", "16i", 0.1062, 0.2124, 0.2255], ["K", "2a", 0, 0, 0], ["K", "8h", 0.237, 0.4129, 0], ["Cr", "2b", 0, 0, 0.5], ["Cr", "8h", 0.0951, 0.6962, 0], ["F", "4e", 0, 0, 0.2846], ["F", "8h", 0.0386, 0.3463, 0], ["F", "8h", 0.0522, 0.8284, 0], ["F", "8h", 0.1375, 0.5648, 0], ["F", "8h", 0.228, 0.7413, 0], ["F", "8h", 0.3743, 0.5624, 0], ["F", "16i", 0.0958, 0.6991, 0.2169]], "relaxed_in": "r²SCAN+U (U = 1 eV on Cr)", "starting_structure": "a calculated one from the Materials Project"}, "values": {"conductivity_W_per_m_K": null}, "ground_state": {"method": "r²SCAN+U", "program": "dft", "energy_above_hull_meV_per_atom": 0, "magnetic_order": "ferromagnetic", "kind_of_order_is_decided_in_this_method": false}, "notes_on_the_results": {"notes": ["The conductivity isn't settled, since in displacements as large as thermal motion's at 600 K the cubic forces are 30.5% of the harmonic ones, and we trust force constants of the lattice at rest only up to 30%. The fitted force constants give no imaginary phonon.", "Its phonons' widths are on average 45.8% of their frequencies, counting none as over 100%, where we trust this perturbation theory only up to 8%. Without four-phonon scattering, whose calculated rates are unsure once they are so high, the mean width would be 16.7%. The solution itself came to 0.45 W/(m K), as a mean over directions. That and the figures below may be far off, and count as no values. In our tests, crystals that were too anharmonic mostly came out at 0.4 to 0.9 times their measured conductivities, but CuI at 4 times. The force constants were fitted to the forces in 36 randomly displaced supercells, with Born charges found by perturbation theory with PBEsol+U, on the crystal as relaxed in that, with a U of 2.8 eV on Cr.", "By direction, the solution came to 0.44 W/(m K) in the plane of a and b, and 0.48 along c.", "The heat capacity is 2.39 MJ/(m³ K). In displacements as large as classical thermal motion's, the cubic forces are 31% of the harmonic ones. The strongest bonds set that figure, which says little of a loosely held atom. Over all the modes, most of which carry little heat, the phonons' widths are on average 45.8% of their frequencies, and would be 16.7% without four-phonon scattering. Four-phonon collisions make 52% of the scattering of those that carry the heat.", "Half of the heat is carried by phonons below 88 cm⁻¹, and nine tenths below 497, in a spectrum that reaches 594 and whose widest gap runs from 319 to 423. Half is carried by free paths of over 0.14 nm, in modes that hold 2.2% of the heat capacity. Half is carried by phonons that are faster than 1.2 km/s, and half by those that live longer than 0.15 ps. These medians follow whichever modes still carry the heat, so more scattering can raise them.", "By frequency, in steps of 100 cm⁻¹ from zero, the shares of the heat are 52, 23, 10, 3, 2 and 10%. By branch, counted from the lowest at each wavevector, the first 6 carry 1, 17, 2, 3, 17 and 0%, and the other 144 together 58%.", "These are the 8 modes with the largest shares of the heat on this mesh of 90 wavevectors, each with its number of equivalent wavevectors, its frequency, speed and lifetime, and their joint share: branch 2 at q = (1/3, 0, 0), ×4, 18 cm⁻¹, 2.3 km/s, 1.4 ps, 14.1%; branch 5 at q = (0, 0, 1/5), ×2, 34 cm⁻¹, 4.1 km/s, 0.71 ps, 10.1%; branch 5 at q = (1/3, 0, 0), ×4, 33 cm⁻¹, 3.7 km/s, 0.16 ps, 4.0%; branch 5 at q = (1/3, 0, 1/5), ×8, 42 cm⁻¹, 2.2 km/s, 0.15 ps, 2.3%; branch 2 at q = (1/3, 1/3, 0), ×4, 25 cm⁻¹, 2.1 km/s, 0.32 ps, 2.2%; branch 64 at q = (1/3, 0, 2/5), ×8, 147 cm⁻¹, 2.3 km/s, 0.12 ps, 1.4%; branch 3 at q = (1/3, 1/3, 1/5), ×8, 33 cm⁻¹, 1.7 km/s, 0.14 ps, 1.2%; branch 69 at q = (2/3, 0, 2/5), ×8, 171 cm⁻¹, 1.8 km/s, 0.15 ps, 1.0%. The modes nearest Γ also stand for the longer waves that the mesh misses, so their shares, and those of the lowest frequencies, depend on the mesh. The four-phonon rates are sampled at random, so the lifetime and share of a mode that is scattered mostly that way can be far off.", "It would be 11% higher without four-phonon scattering, the same with one isotope of each element, and the same by relaxation times. Tunnelling between modes gives 95% of it, or 0.43 W/(m K), which is left out of the shares of the heat above. In grains of 100 nm, whose walls scatter every phonon, it is 0.45 W/(m K), or 100% as much. That includes 0.43 W/(m K) of tunnelling, which was calculated again with the walls' scattering added to the modes' widths. Of the heat in those grains, tunnelling aside, half is carried below 90 cm⁻¹ and nine tenths below 500, and the lowest three branches carry 20%. With tunnelling, the conductivity within such a grain is 0.44 W/(m K) along a, 0.44 along b and 0.48 along c. Tunnelling isn't calculated again for the mean values without four-phonon scattering and with one isotope of each element, but is held at 0.43 W/(m K).", "By the fitted force constants, the lowest optical mode at Γ is 29 cm⁻¹, with 59% of its kinetic energy on F (25% on F1 and 14% on F6) and 39% on Rb (38% on Rb2); and the lowest mode of the waves that double the cell, at q = (1/2, 1/2, 0), is 14 cm⁻¹, with 48% of its kinetic energy on F (17% on F1) and 45% on Rb (40% on Rb2). Under 40 cm⁻¹ the fit can be off by tens of cm⁻¹, and can hide a weak instability. A mode can be low because its atoms are heavy, so these shares needn't show which atom is held most loosely.", "At 600 K its phonons are strongly damped. Heat then also shifts their frequencies, which is left out, and can change the value by a third or more.", "In its harmonic spectrum, by frozen waves, a mode at Γ or on the zone's boundary is too soft, beside the calculation's noise, to be sure of its frequency or that it's real.", "The remaining notes are on the crystal's structure and ground state.", "The magnetic order is undecided, since the lowest states are too close to rank with confidence.", "The gap depends on the order: in r²SCAN+U and on the same k-points, another state, with opposed spins and no net moment, has a gap that is 0.07 eV wider."]}, "run_times": {"this_property": ["Drawing of randomly displaced supercells: 6 s on 4 vCPUs (AMD EPYC).", "r²SCAN+U single point, 40 runs (spin-polarised): from 37 s (150 atoms, 2 k-points) to 4.1 min (250 atoms, 4 k-points) on 16 vCPUs, summing to 63 min.", "PBEsol+U single point, 2 runs (50 atoms, spin-polarised): 16 s (3×3×3 k-mesh) and 20 s (45 k-points) on 16 vCPUs (AMD EPYC).", "PBEsol+U relaxation (50 atoms, 3×3×3 k-mesh, spin-polarised, 4 steps): 23 s on 16 vCPUs (AMD EPYC).", "PBEsol+U single point with band energies, 3 runs (50 atoms, 45 k-points, spin-polarised): from 46 s (bands at 29 k-points) to 59 s (bands at 41 k-points) on 16 vCPUs (AMD EPYC), summing to 2.5 min.", "PBEsol+U DFPT permittivity and Born charges with their ground state (50 atoms, 3×3×3 k-mesh, further k-points of its own for the field's response, spin-polarised): 1.9 min on 16 vCPUs (AMD EPYC).", "phono3py and FourPhonon, phonon Boltzmann transport with three-phonon scattering and randomly sampled four-phonon processes, after a fit of force constants to given forces (50 atoms, 90 three-phonon q-points): 8.1 min on 16 vCPUs (Intel Xeon).", "Together these used 20 vCPU-hours."]}}